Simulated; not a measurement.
{"formula": "TaV2O6", "space_group": "Amm2", "property": "Bader charges", "method": {"name": "r²SCAN+U (U = 1 eV on V), with Bader's analysis of the density", "program": "our DFT code", "known_error": "In our tests on over 100 crystals, our DFT code's and VASP's mean charges of an element differed by 0.01 e in the median, and by about 0.3 e at most, in perchlorates, where our DFT code's match a calculation with all the electrons."}, "notes": ["Sites are numbered by element in the order of the structure's list, and are given only where an element's atoms differ by 0.05 e or more.", "A Bader charge is not an oxidation state: in a salt it's usually smaller, and in an alloy it also counts how the atoms share the space.", "Our own script averages the atoms' charges, and gives any maximum of the density on a bond between two like atoms of a non-metal or metalloid to those atoms.", "The values leave out spin–orbit coupling.", "The remaining notes are on the crystal's structure and ground state.", "In our tests on oxides, the gap in r²SCAN with a U missed measured ones by 0.5 eV on average, and was about as often too wide as too narrow.", "r²SCAN+U can choose the wrong magnetic order, or give one to a crystal that really has none.", "With a U, an order of the d orbitals can distort a crystal far more than it really does."], "structure": {"cell": {"a": 9.049, "b": 6.5, "c": 6.526}, "sites": [["Ta", "2a", 0, 0, 0], ["Ta", "2b", 0.5, 0, 0.4671], ["V", "4c", 0.1658, 0, 0.4961], ["V", "4c", 0.3328, 0, 0.9718], ["O", "2a", 0, 0, 0.2915], ["O", "2a", 0, 0, 0.684], ["O", "4c", 0.3346, 0, 0.2878], ["O", "4c", 0.3391, 0, 0.697], ["O", "4e", 0.5, 0.195, 0.9948], ["O", "8f", 0.1686, 0.1967, 0.9867]], "relaxed_in": "r²SCAN+U (U = 1 eV on V)", "starting_structure": "a calculated one from the Alexandria database"}, "values": {"mean_charges_e": {"Ta": 3.04, "V": 2.12, "O": -1.21}, "charges_of_unlike_sites_e": {"V1": 2.04, "V2": 2.21, "O1": -1.23, "O2": -1.24, "O3": -1.22, "O4": -1.17, "O5": -1.22, "O6": -1.22}, "mean_basin_volumes_Å3": {"Ta": 9.0, "V": 7.4, "O": 12.0}}, "ground_state": {"method": "r²SCAN+U", "program": "our DFT code", "energy_above_hull_meV_per_atom": 7, "magnetic_order": "ferromagnetic"}, "notes_on_the_results": {"notes": ["The remaining notes are on the crystal's structure and ground state.", "The crystal's relaxation began in space group P4_2/mnm with 18 atoms in the primitive cell, and didn't keep that symmetry."]}, "run_times": {"this_property": ["Our DFT code, r²SCAN+U single point with Bader charges (18 atoms, 196 k-points, spin-polarised): 39 s on 16 vCPUs (AMD EPYC)."]}}